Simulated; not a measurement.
{"step": "Ti(NH2)Br2* → Ti(NH2)Br* + Br*", "face": "TiN(100)", "about": "Part of a network of reactions for the thermal atomic layer deposition of TiN on itself. The slab was cut from the crystal at rev-vdW-DF2's lattice (a = 4.230 Å), and is 6.4 Å thick, with its lowest 50% of atoms held and N and Ti outermost. In rev-vdW-DF2 it had the lowest surface energy of 6 endings with the film's own formula, of 6 low-index faces that aren't polar, each in its smallest cell. In rev-vdW-DF2's tests of this slab with Cl, CO and an adatom, a finer k-mesh than the energies' moved an energy of adsorption by up to 0.03 eV (1.4%), a wider cell (where the site was the same) by 0.010 eV (0.5%), and more held layers by 0.12 eV (6.2%), where the percentages are of those energies' mean size. Its low work function can bring the program's warning of density in the vacuum, but 7.5 Å more vacuum moved the energies of NH₃, NH₂ and Br by under 0.001 eV (0.1% of their binding). Vibrations are taken on a rigid slab, so by the reduced mass the stretch of a bond to one of its N, other than H's, can be a quarter or more too low.", "method": "Plane-wave PAW DFT in our DFT code. rev-vdW-DF2 made the structures and vibrations, from starts that learned potentials proposed, and r²SCAN+rVV10, optB88-vdW and RPBE are single points on those structures. optB88-vdW is close kin to rev-vdW-DF2, so their agreement shows little, and RPBE has no dispersion, so it binds large fragments too weakly. A star marks what is adsorbed. Each fragment is alone in its cell on a clean face, where a film that grows is crowded and rough. Energies are electronic, with no zero-point energy unless they say so. The slab is Ti48N48, with its lowest 48 atoms held, in a cell of 1.07 nm² by 22.5 Å, with a dipole correction. Its k-mesh is 2×2 shifted for structures and 3×3 for energies, which are extrapolated from a Gaussian smearing of 0.2 eV. Each energy had a search for lower electronic states. rev-vdW-DF2's also tested for a magnet, and the other methods have spin only where it found one. Wavenumbers are with the slab held still, so by the reduced mass the stretch of a bond to one of its atoms is too low, by up to about half where that atom is much the lighter. Reactants and products are each at their lowest found, and apart, from runs that aren't among those timed here. Atoms count as bonded within 1.22 times the sum of their covalent radii plus 0.1 Å, and hollows of different stacking aren't told apart.", "search": "The learned potential PET-MAD began 18 scans and 40 guesses with the bonds half made, and refined the lowest, which it also tried at 24 other places. Another learned potential climbed from 32 copies of the lowest tops. DFT tried 1 of the lowest paths, and a lower one may exist. Moves between sites and conformers are taken to be faster than the step. One calculator jumped between all these structures, which is the likely cause of any warning on its trajectory's energy.", "known_errors": ["Against 15 barriers of small molecules on Ru, Rh, Ir and NiAl, derived from measurements (three are those of functionals that match molecular beams, one of them RPBE), the mean absolute error was 0.41 eV (46% of the mean size) in rev-vdW-DF2, 0.50 (55%) in r²SCAN+rVV10, 0.35 (39%) in optB88-vdW and 0.16 (18%) in RPBE. On average rev-vdW-DF2 put the 7 from the gas 0.56 eV (77%) too low, the 5 splittings on the surface 0.29 eV (31%) too low and the 3 recombinations 0.28 eV (22%) too high. In rev-vdW-DF2, 29 differences between them of over 0.2 eV (0.87 on average) were 58% off, and 86% had the right sign. So rev-vdW-DF2 missed our pass mark (0.2 eV and 25%, with differences under 50% off and 85% right in sign). RPBE met it. Trends between faces are barely tested. No measured case had a halogen, a precursor or a large ligand, or was on Mo or a silicide.", "In all 26 whole reactions that were checked against tabulated enthalpies (of metal halides, carbonyls and RuO₄), all four methods put the way from the gaseous precursor to the film too far uphill, by a mean 1.6 to 1.9 eV a molecule (47% to 57% of the mean size). Their spread doesn't show this error, and how it's shared among the steps is unknown.", "A random 162 steps were searched again on PET-MAD alone, about three times as hard and from another seed. In rev-vdW-DF2 its top was over 0.1 eV lower (about 14% of a typical barrier) in 24, and that much higher in 11. Only 10 of the lower ones were converged saddles that lead to the products, and those were at most 0.5 eV lower.", "As a test of the program alone, VASP made r²SCAN+rVV10 single points on the same structures for 1099 steps of smaller fragments without spin. Its barriers differed from our DFT code's by a mean 0.004 eV (0.6% of their mean size), and by at most 0.03."], "outcome": "The top is a saddle that was converged on DFT's forces, with a negative curvature along its mode. DFT relaxations from its two sides gave the structures before and after it. Those could stop at 0.05 eV/Å, so either may be a shelf and no true minimum.", "top_above_the_reactants_eV": {"rev-vdW-DF2": 0.7, "r²SCAN+rVV10": 0.6, "optB88-vdW": 0.65, "RPBE": 0.7, "range": "0.10 eV, 15% of their mean size (0.10 eV without RPBE)"}, "reaction_energy_eV": {"rev-vdW-DF2": 0.64, "r²SCAN+rVV10": 0.5, "optB88-vdW": 0.58, "RPBE": 0.5, "range": "0.14 eV, 25% of their mean size (0.14 eV without RPBE)", "signs": "agree"}, "rates": {"about": "By transition-state theory, at kT/h over the highest in free energy of the top and the two sides, with no tunnelling, diffusion or count of equivalent paths. Where two fragments meet, a constant is per site, and is to be multiplied by both coverages. The adsorbate's atoms vibrate harmonically on a rigid slab, with imaginary modes and those under 50 cm⁻¹ raised to that, which understates the entropy of what is loosely bound.", "°C": [200, 300, 400], "forward": {"rev-vdW-DF2_zero_point_change_to_the_top_eV": -0.01, "rev-vdW-DF2_prefactor_over_the_top_at_300_°C_per_s": "2.3e+12", "log10_rate_constant_per_s": {"rev-vdW-DF2": [5.0, 6.3, 7.2], "r²SCAN+rVV10": [6.1, 7.2, 8.0], "optB88-vdW": [5.5, 6.7, 7.6], "RPBE": [5.0, 6.3, 7.2], "range": [1.1, 0.9, 0.8], "range_without_RPBE": [1.1, 0.9, 0.8]}}, "backward": {"rev-vdW-DF2_zero_point_change_to_the_top_eV": 0.0, "rev-vdW-DF2_prefactor_over_the_top_at_300_°C_per_s": "1.1e+12", "log10_rate_constant_per_s": {"rev-vdW-DF2": [11.4, 11.5, 11.6], "r²SCAN+rVV10": [10.9, 11.1, 11.3], "optB88-vdW": [11.3, 11.4, 11.5], "RPBE": [9.9, 10.3, 10.6], "range": [1.5, 1.2, 1.0], "range_without_RPBE": [0.5, 0.4, 0.3]}}}, "in_rev-vdW-DF2": {"apart": {"Ti(NH2)Br2*": "Ti to 1 N and 4 Ti; Br to 1 Ti (×2); N to 1 Ti", "Ti(NH2)Br*": "Ti to 1 N and 4 Ti; Br to 1 Ti; N to 1 Ti", "Br*": "Br to 1 Ti"}, "along_the_path": {"before": {"eV_against_the_top_on_the_structures_mesh": -0.67, "parting_Ti1–Br2_Å": 2.52, "bonded": "Ti to 1 N and 4 Ti; Br to 1 Ti (×2); N to 1 Ti"}, "top": {"eV_against_the_top_on_the_structures_mesh": 0.0, "parting_Ti1–Br2_Å": 3.65, "bonded": "Ti to 1 N and 4 Ti; Br to 2 Ti; Br to 1 Ti; N to 1 Ti"}, "after": {"eV_against_the_top_on_the_structures_mesh": -0.11, "parting_Ti1–Br2_Å": 4.65, "bonded": "Ti to 1 N and 4 Ti; Br to 1 Ti (×2); N to 1 Ti"}}, "at_the_top": {"bonds_to_the_slab_Å": {"Ti1–N(s)": [1.88], "Ti1–Ti(s)": [2.89, 2.93, 2.97, 3.0], "Br2–Ti(s)": [2.8, 3.05], "Br3–Ti(s)": [2.82], "N4–Ti(s)": [2.21]}, "own_bonds_Å": {"Ti1–Br3": 2.47, "Ti1–N4": 2.01, "N4–H5": 1.03, "N4–H6": 1.02}, "bader_charge_e": -0.57, "bader_charges_e": {"Ti1": 1.32, "Br2": -0.67, "Br3": -0.65, "N4": -1.3, "H5": 0.37, "H6": 0.35}, "work_function_eV": {"clean": 3.17, "with_it": 4.07}, "d_band_centre_of_the_bonded_atoms_when_clean_eV": 0.79, "largest_move_of_a_slab_atom_Å": 0.17, "wavenumbers_cm-1": "35i 45 66 74 77 110 118 158 246 305 373 475 552 591 673 1440 3322 3434", "structure_Å": "Ti1 0.00 0.00 1.90; Br2 -0.52 -3.56 2.50; Br3 2.26 0.47 2.76; N4 -1.96 -0.35 2.17; H5 -2.16 -1.26 2.61; H6 -2.57 0.37 2.58; Ti(s) 0.46 -2.16 -0.03; Ti(s) -0.37 2.19 -0.08; Ti(s) 2.22 0.46 -0.06; Ti(s) -2.11 -0.39 -0.03; N(s) 0.06 0.03 0.02; Ti(s) -1.19 -4.52 -0.04"}}, "run_times": ["a search for a fragment's poses with the learned potential PET-MAD (102 atoms): 346 s on 16 vCPUs (AMD EPYC).", "a search for a step's saddles with the learned potential PET-MAD (102 atoms): 878 s on 16 vCPUs (Intel Xeon).", "rev-vdW-DF2 search for a saddle and its ends in our DFT code, with the learned potential PET-MAD choosing the steps (102 atoms): 937 s on 16 vCPUs (Intel Xeon).", "rev-vdW-DF2 relaxation of a slab in our DFT code (96 atoms): 72 s on 16 vCPUs (Intel Xeon).", "rev-vdW-DF2 single point on a slab in our DFT code, with a search for lower electronic states, 2 runs (96 atoms): 50 to 317 s each on 16 vCPUs (AMD EPYC, Intel Xeon).", "r²SCAN+rVV10 single point on a slab in our DFT code, with a search for lower electronic states, 2 runs (96 to 102 atoms): 131 to 214 s each on 16 vCPUs (AMD EPYC).", "optB88-vdW single point on a slab in our DFT code, with a search for lower electronic states, 2 runs (96 to 102 atoms): 44 to 105 s each on 16 vCPUs (AMD EPYC, Intel Xeon).", "RPBE single point on a slab in our DFT code, with a search for lower electronic states, 2 runs (96 to 102 atoms): 47 to 98 s each on 16 vCPUs (Intel Xeon).", "searches for saddles and their ends with a learned potential, and not DFT (102 atoms): 19 s on one shared H100.", "rev-vdW-DF2 single point on a slab in our DFT code, with a search for lower electronic states (102 atoms): 220 s on 32 vCPUs (Intel Xeon).", "rev-vdW-DF2 force constants of an adsorbate by finite differences in our DFT code (102 atoms): 1,309 s on 16 vCPUs (Intel Xeon)."]}